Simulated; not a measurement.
{"formula": "Y5HfN6", "space_group": "C2/m", "property": "electric field gradients and quadrupole couplings", "method": {"name": "r²SCAN", "program": "dft", "known_error": "In our tests on 74 crystals, 83 quadrupole couplings of various elements lay typically 10% from the measured ones, and within 25% four times in five, though small ones can be far off."}, "notes": ["The gradients are for atoms at rest. Vzz is the tensor's principal value of largest size. A coupling is the size of eQVzz/h, for the isotope's tabulated quadrupole moment Q (Stone, IAEA, INDC(NDS)-0833, 2021). A site's number counts its element's sites in the structure's order.", "Spin–orbit coupling is left out, which can move the gradients at and beside Hf. In our tests it moved some heavy elements' by next to nothing, and Bi's in Bi₂Se₃ by over half."], "caution": "Some of these results are doubtful; see the notes after them.", "values": {"sites": {"Y1": {"Vzz_1e21_V_per_m2": 6.87, "asymmetry": 0.57}, "Y2": {"Vzz_1e21_V_per_m2": -3.9, "asymmetry": 0.13}, "Y3": {"Vzz_1e21_V_per_m2": 1.8, "asymmetry": 0.04}, "Hf": {"Vzz_1e21_V_per_m2": 0.34, "asymmetry": 1.0, "isotope": "177Hf", "quadrupole_coupling_size_MHz": 27.4, "highest_NQR_line_MHz": 5.24}, "N1": {"Vzz_1e21_V_per_m2": 0.87, "asymmetry": 0.61, "Vzz_axis": "along its bonds to Hf and Y", "isotope": "14N", "quadrupole_coupling_size_MHz": 0.428, "highest_NQR_line_MHz": 0.386}, "N2": {"Vzz_1e21_V_per_m2": 0.9, "asymmetry": 0.34, "Vzz_axis": "along its bonds to Hf and Y", "isotope": "14N", "quadrupole_coupling_size_MHz": 0.447, "highest_NQR_line_MHz": 0.373}}}, "structure": {"cell": {"a": 5.904, "b": 10.227, "c": 5.9, "beta": 109.48}, "sites": [["Y", "2a", 0, 0, 0], ["Y", "4g", 0, 0.334, 0], ["Y", "4h", 0, 0.1666, 0.5], ["Hf", "2d", 0, 0.5, 0.5], ["N", "4i", 0.2632, 0, 0.7404], ["N", "8j", 0.2385, 0.3416, 0.7401]], "relaxed_in": "r²SCAN", "starting_structure": "a calculated one from the Alexandria database"}, "ground_state": {"method": "r²SCAN", "program": "dft", "energy_above_hull_meV_per_atom": 0, "magnetic_order": "none"}, "notes_on_the_results": {"notes": ["By Löwdin's projections, N1's p orbital along the axis of Vzz holds 1.41 electrons, and the two across it 1.43 each on average; N2's p orbital along the axis of Vzz holds 1.41 electrons, and the two across it 1.43 each on average. These counts move charge from anions to cations, so they compare only between sites with like neighbours, and to about 0.03 electron. In our tests an imbalance of under 0.2 electron followed the gradient poorly.", "At Y1, Y2, Y3 and Hf, a coarser mesh of k-points may change the gradient by up to a quarter, or by 0.04 × 10²¹ V/m² where it is small.", "Where the asymmetry is near 1, Vzz's sign and axis say little.", "The remaining notes are on the crystal's structure and ground state.", "The ground state's Fermi level lies about 1.3 eV above a gap of about 0.4 eV, with 1 electron between them for every 12 atoms."]}, "run_times": {"this_property": ["r²SCAN single point with electric field gradients, 2 runs (12 atoms): 11 s (576 k-points) and 19 s (11×11×11 k-mesh) on 16 vCPUs (AMD EPYC).", "r²SCAN single point (12 atoms, 576 k-points): 13 s on 16 vCPUs (AMD EPYC).", "Together these used 11 vCPU-minutes."]}}